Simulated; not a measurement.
{"material": "amorphous SiO₂/largely crystalline HfO₂ with an oxide layer of Po, at 10.9×10¹⁴ cations/cm²", "family": "thinner and thicker dipole layers between amorphous silica and largely crystalline hafnia", "design": {"dopant": "Po", "codopant": null, "share": 50, "cations": 12}, "added_cations_1e14_per_cm2": {"Po": 10.88}, "method": "Learned potentials made this structure. NEP89 quenched the two films, and PET-MAD relaxed them, and then, with every mass set to 25 u, melted the middle of the stack at 5000 K, held it at 3200 K for 4.5 ps, cooled it to 1400 K in 9 ps and then to 100 K, and relaxed it. r²SCAN at 500 eV (PAW, Γ point, dipole correction) then relaxed it for up to 12 steps, towards 0.12 eV/Å. Atoms tagged 0 stayed where the potentials put them, and those tagged 2 moved as one body. The undoped stacks' and crystalline oxides' values were calculated beforehand in the DFT code, with the same PAW files. A threshold shift is the vacuum step of a blank, which is the same stack with a layer of HfO₂, less this stack's. The blank's layer has as many cations as this one. What HSE06 adds to the blank is taken from a blank with eight. No cell was tested for whether bonds still join the silica to the hafnia.", "check_against_measurements": "At this dose the method failed its check. With La, Al and Y, mean shifts from the blank were 0.37 V off, where predicting no shift gives 0.29, though the three came out in the measured order. From the stack with no layer, which wasn't the check's zero, they were 0.20 V off. The measured values were interpolated or scaled from other doses, and the other elements and quantities are unchecked at this one. No measured shift was compared for Po.", "limits": "There is no silicon channel, gate metal or fixed charge, and the layer was put at the interface by hand. The potentials have no explicit long-range electrostatics. PET-MAD's energies favour large dipoles more than r²SCAN's do, so it probably exaggerates differences between layers. The slab's free faces can set its gap. The melt's height is fixed by an assumed volume for each oxide, which the added thickness mostly repeats.", "note": "This is one small glass. Its step scatters from glass to glass by 0.6 to 1.2 V, depending on the layer, so only the mean of many is a prediction. A state's shares are as the DFT code divides it among the atoms, and another division would give other shares.", "zero_of_the_shifts": "The blank only adds HfO₂ to HfO₂, which should shift nothing, yet its vacuum step lies 0.41 ± 0.05 V from that of the stack with no layer, for an unknown cause. So the zero of these shifts is unsure by about that much, and those from the blank were mostly more negative than the measured ones.", "threshold_shift_of_all_cells_V": {"mean": -0.994, "standard_error": 0.062, "cells": 125, "mean_from_the_stack_with_no_layer": -0.578}, "r2SCAN": {"vacuum_step_hafnia_less_silica_eV": -1.035, "slab_gap_eV": 2.968, "highest_filled_state_shares": {"O": 0.87, "Si": 0.0, "Hf": 0.02, "Po": 0.1}, "lowest_empty_state_shares": {"O": 0.49, "Si": 0.02, "Hf": 0.01, "Po": 0.48}, "threshold_shift_V": -0.621, "largest_force_left_eV_per_angstrom": 0.091, "dopants": {"Po": {"effective_coordination_number": 3.89, "oxygen_bond_angstrom": 2.104, "share_of_its_oxygens_on_Si": 0.31, "share_of_its_oxygens_on_Hf": 0.33}}, "Si_O_Si_bridges": 42, "oxygens_on_one_Si": 12, "O_O_bonds": 0}, "structure_from_the_learned_potentials": {"cell_angstrom": [10.5, 10.5, 31.0], "elements": "O O O O O O O O Si O Si O O O Si O Si O O Si O Si O O Si Si Si O O O Si O O O Si O Si O O O Si O O O O O O O O Si Si Si Si O Si O O O O Si O O Si O Si O Si O O O Si Si Hf O O Hf Hf O O O O Hf O O O O O Hf O Hf O O O O Hf O O Hf O Hf O Hf O O O O O O Hf O O O O Hf Hf Hf O Hf O O Hf O O O Hf O Hf O O O Hf Hf O O Hf O Hf O O O Hf O Hf O O O O O Po Po O O O O O O O Po Po Po Po Po O O O Po Po O O Po O O Po Po O O O O O O", "tags": "001010101101101100101000000111100101010101101000101000101111001110101011212122221212212111121121211212122211222212112122112122122122112111121211111111111111111111111111111111111111", "positions_angstrom": [[5.346, 7.885, 5.51], [6.791, 5.822, 5.911], [4.116, 2.229, 9.75], [0.037, 2.566, 6.726], [7.986, 6.437, 11.597], [3.437, 4.273, 8.145], [1.802, 3.612, 12.713], [1.665, 0.792, 5.758], [2.542, 7.794, 10.445], [6.032, 0.58, 10.115], [1.586, 2.216, 6.52], [7.062, 5.102, 9.633], [1.883, 9.147, 11.027], [2.336, 8.826, 7.256], [7.544, 0.659, 9.569], [1.779, 3.285, 10.08], [7.77, 0.373, 6.359], [4.191, 5.452, 5.886], [5.219, 2.357, 12.076], [1.474, 7.513, 7.733], [0.095, 6.432, 16.452], [8.383, 5.905, 6.18], [7.542, 0.557, 7.954], [5.347, 9.317, 7.706], [9.937, 8.491, 5.97], [5.214, 8.133, 8.821], [2.143, 9.734, 5.895], [8.105, 3.825, 12.126], [2.692, 6.651, 11.566], [3.923, 8.273, 9.743], [8.59, 2.357, 11.636], [5.153, 6.782, 7.906], [8.458, 3.424, 8.046], [3.964, 8.399, 17.762], [2.932, 2.97, 8.96], [2.461, 9.754, 13.503], [5.375, 6.476, 6.309], [8.132, 1.075, 12.531], [8.534, 5.994, 7.805], [4.206, 4.455, 13.524], [9.028, 3.075, 6.548], [6.197, 3.154, 14.42], [9.576, 4.897, 10.148], [8.937, 9.77, 6.06], [4.048, 0.082, 11.537], [9.098, 7.178, 5.434], [3.725, 9.862, 5.454], [1.899, 6.135, 6.953], [8.116, 2.077, 10.118], [8.52, 4.809, 8.916], [6.648, 6.351, 10.599], [2.922, 4.879, 6.714], [5.168, 9.394, 6.078], [10.449, 7.977, 7.425], [8.308, 9.988, 12.071], [0.84, 8.941, 5.191], [6.472, 7.779, 9.804], [10.188, 2.535, 11.624], [8.37, 10.025, 10.424], [1.27, 2.673, 11.498], [6.382, 10.398, 5.645], [2.355, 1.893, 7.906], [2.524, 10.283, 11.979], [1.772, 1.174, 11.716], [4.836, 1.325, 10.876], [8.192, 1.866, 5.851], [2.771, 1.791, 15.53], [2.261, 3.598, 5.922], [1.585, 7.206, 9.293], [8.988, 4.465, 5.696], [8.999, 5.131, 11.686], [4.852, 2.965, 13.524], [4.204, 2.631, 25.384], [2.184, 3.169, 19.908], [2.915, 4.384, 25.754], [2.67, 9.94, 18.272], [1.538, 4.383, 24.284], [0.416, 9.634, 23.987], [8.196, 6.126, 23.793], [8.191, 9.628, 23.793], [2.05, 9.105, 16.234], [4.201, 9.631, 25.384], [7.142, 2.582, 20.27], [5.669, 6.132, 23.986], [5.355, 7.881, 25.805], [7.057, 4.41, 22.166], [2.942, 9.632, 23.801], [5.993, 4.293, 20.346], [9.475, 0.757, 21.926], [0.526, 4.501, 20.286], [6.981, 0.769, 22.15], [8.16, 7.88, 25.745], [7.112, 7.856, 22.162], [4.393, 4.554, 21.652], [1.538, 7.884, 24.286], [9.616, 7.856, 21.897], [2.91, 0.882, 25.755], [3.348, 9.653, 21.652], [1.835, 7.962, 22.22], [4.206, 6.131, 25.382], [2.317, 3.317, 15.862], [6.79, 4.383, 24.279], [9.832, 4.184, 18.38], [0.101, 7.884, 25.809], [5.357, 4.382, 25.806], [2.912, 7.884, 25.757], [10.191, 2.585, 20.375], [1.791, 4.252, 22.165], [9.449, 9.631, 25.376], [2.946, 6.135, 23.8], [0.419, 2.634, 23.988], [5.665, 9.634, 23.989], [6.434, 6.414, 14.134], [9.451, 2.633, 25.377], [5.788, 0.908, 20.46], [0.439, 0.736, 20.501], [5.352, 0.883, 25.808], [3.213, 2.736, 21.675], [8.159, 0.884, 25.742], [0.099, 0.882, 25.806], [0.655, 7.864, 20.522], [4.635, 2.585, 20.018], [8.162, 4.385, 25.754], [2.087, 6.093, 14.308], [6.782, 0.883, 24.276], [8.193, 2.64, 23.793], [8.32, 9.502, 21.689], [0.422, 6.134, 23.993], [0.104, 4.381, 25.808], [4.399, 0.922, 21.979], [1.536, 0.883, 24.284], [9.451, 6.13, 25.379], [1.814, 1.058, 22.011], [9.781, 9.51, 20.018], [6.785, 7.883, 24.276], [1.08, 0.808, 18.514], [3.278, 6.264, 21.784], [7.188, 9.874, 19.976], [1.866, 6.163, 20.434], [2.944, 2.629, 23.802], [8.341, 6.197, 21.603], [5.666, 2.634, 23.988], [8.57, 2.647, 21.701], [9.565, 4.504, 21.752], [8.134, 5.195, 16.036], [7.314, 5.732, 19.906], [7.619, 8.824, 15.461], [8.508, 2.261, 15.813], [0.776, 9.694, 14.805], [3.443, 3.55, 18.245], [4.293, 7.919, 21.486], [3.326, 0.945, 16.809], [1.851, 9.625, 20.293], [9.563, 9.324, 12.855], [1.392, 8.088, 18.488], [7.101, 9.001, 12.641], [4.329, 6.77, 15.582], [8.166, 7.72, 13.9], [4.116, 6.436, 13.082], [0.862, 4.559, 14.267], [6.586, 1.69, 15.939], [6.055, 5.363, 15.935], [6.426, 7.085, 17.127], [9.908, 6.31, 19.937], [1.993, 5.048, 18.108], [2.109, 6.859, 16.998], [9.031, 5.921, 17.782], [8.692, 1.114, 18.439], [4.154, 10.336, 19.69], [8.294, 9.621, 18.156], [1.284, 1.178, 15.05], [10.105, 5.506, 12.784], [10.118, 1.838, 17.124], [5.33, 8.577, 16.248], [3.9, 1.881, 14.326], [5.963, 2.998, 17.258], [5.333, 5.978, 11.428], [6.44, 10.228, 17.445], [9.869, 10.376, 16.475], [4.746, 4.993, 18.817]]}, "structure_after_r2SCAN": {"cell_angstrom": [10.5, 10.5, 31.0], "elements": "O O O O O O O O Si O Si O O O Si O Si O O Si O Si O O Si Si Si O O O Si O O O Si O Si O O O Si O O O O O O O O Si Si Si Si O Si O O O O Si O O Si O Si O Si O O O Si Si Hf O O Hf Hf O O O O Hf O O O O O Hf O Hf O O O O Hf O O Hf O Hf O Hf O O O O O O Hf O O O O Hf Hf Hf O Hf O O Hf O O O Hf O Hf O O O Hf Hf O O Hf O Hf O O O Hf O Hf O O O O O Po Po O O O O O O O Po Po Po Po Po O O O Po Po O O Po O O Po Po O O O O O O", "tags": "001010101101101100101000000111100101010101101000101000101111001110101011212122221212212111121121211212122211222212112122112122122122112111121211111111111111111111111111111111111111", "positions_angstrom": [[5.346, 7.885, 5.51], [6.791, 5.822, 5.911], [4.139, 2.247, 9.722], [0.037, 2.566, 6.726], [8.089, 6.542, 11.539], [3.437, 4.273, 8.145], [1.804, 3.706, 12.706], [1.665, 0.792, 5.758], [2.553, 7.876, 10.435], [6.064, 0.58, 10.1], [1.586, 2.216, 6.52], [7.089, 5.131, 9.66], [1.92, 9.278, 10.93], [2.336, 8.826, 7.256], [7.57, 0.717, 9.561], [1.803, 3.322, 10.081], [7.77, 0.373, 6.359], [4.191, 5.452, 5.886], [5.378, 2.488, 11.962], [1.474, 7.513, 7.733], [0.346, 6.783, 16.305], [8.383, 5.905, 6.18], [7.542, 0.557, 7.954], [5.347, 9.317, 7.706], [9.937, 8.491, 5.97], [5.214, 8.133, 8.821], [2.143, 9.734, 5.895], [8.184, 3.943, 12.127], [2.739, 6.805, 11.618], [3.962, 8.306, 9.772], [8.606, 2.464, 11.622], [5.153, 6.782, 7.906], [8.458, 3.424, 8.046], [4.304, 8.868, 17.631], [2.932, 2.97, 8.96], [2.522, 9.779, 13.426], [5.375, 6.476, 6.309], [8.174, 1.19, 12.548], [8.534, 5.994, 7.805], [4.228, 4.617, 13.318], [9.028, 3.075, 6.548], [6.338, 3.458, 14.251], [9.618, 4.931, 10.112], [8.937, 9.77, 6.06], [4.099, 0.202, 11.558], [9.098, 7.178, 5.434], [3.725, 9.862, 5.454], [1.899, 6.135, 6.953], [8.06, 2.167, 10.131], [8.52, 4.809, 8.916], [6.736, 6.44, 10.57], [2.922, 4.879, 6.714], [5.168, 9.394, 6.078], [10.449, 7.977, 7.425], [8.443, 10.118, 12.067], [0.84, 8.941, 5.191], [6.533, 7.839, 9.743], [10.204, 2.584, 11.57], [8.466, 10.148, 10.423], [1.285, 2.747, 11.502], [6.382, 10.398, 5.645], [2.355, 1.893, 7.906], [2.568, 10.371, 11.927], [1.794, 1.257, 11.769], [4.908, 1.4, 10.846], [8.192, 1.866, 5.851], [2.95, 2.077, 15.366], [2.261, 3.598, 5.922], [1.612, 7.234, 9.301], [8.988, 4.465, 5.696], [9.088, 5.232, 11.651], [5.004, 3.199, 13.367], [4.61, 3.148, 25.22], [2.541, 3.566, 19.774], [3.321, 4.901, 25.59], [2.983, 10.353, 18.114], [1.944, 4.9, 24.12], [0.822, 10.15, 23.823], [8.602, 6.643, 23.629], [8.596, 10.145, 23.628], [2.277, 9.443, 16.098], [4.606, 10.148, 25.22], [7.504, 3.092, 20.085], [6.075, 6.649, 23.822], [5.76, 8.398, 25.641], [7.422, 4.927, 21.97], [3.348, 10.148, 23.637], [6.374, 4.788, 20.152], [9.877, 1.241, 21.78], [0.916, 4.965, 20.171], [7.396, 1.32, 21.968], [8.566, 8.397, 25.581], [7.504, 8.346, 21.979], [4.752, 5.116, 21.375], [1.943, 8.401, 24.122], [10.002, 8.345, 21.769], [3.315, 1.398, 25.591], [3.71, 10.178, 21.488], [2.235, 8.481, 22.046], [4.612, 6.648, 25.218], [2.49, 3.603, 15.703], [7.195, 4.899, 24.115], [10.193, 4.656, 18.291], [0.507, 8.401, 25.645], [5.762, 4.898, 25.642], [3.318, 8.401, 25.593], [10.544, 3.061, 20.228], [2.181, 4.745, 21.996], [9.855, 10.148, 25.212], [3.352, 6.652, 23.636], [0.824, 3.15, 23.824], [6.071, 10.15, 23.825], [6.656, 6.678, 14.223], [9.857, 3.149, 25.213], [6.157, 1.411, 20.294], [0.809, 1.225, 20.36], [5.758, 1.399, 25.644], [3.595, 3.236, 21.531], [8.565, 1.401, 25.577], [0.505, 1.399, 25.641], [1.02, 8.348, 20.376], [5.002, 3.095, 19.854], [8.568, 4.901, 25.59], [2.258, 6.276, 14.251], [7.188, 1.4, 24.112], [8.599, 3.157, 23.629], [8.697, 9.995, 21.541], [0.827, 6.651, 23.828], [0.509, 4.897, 25.643], [4.803, 1.424, 21.821], [1.942, 1.4, 24.12], [9.856, 6.647, 25.215], [2.216, 1.55, 21.842], [10.13, 9.984, 19.878], [7.191, 8.4, 24.111], [1.384, 1.299, 18.331], [3.658, 6.82, 21.62], [7.489, 10.334, 19.841], [2.254, 6.653, 20.261], [3.35, 3.146, 23.638], [8.737, 6.688, 21.463], [6.072, 3.15, 23.824], [8.932, 3.116, 21.542], [9.945, 4.983, 21.613], [8.283, 5.333, 16.271], [7.73, 6.193, 19.684], [8.066, 8.969, 15.414], [8.719, 2.532, 15.678], [0.919, 9.976, 14.759], [3.784, 3.854, 18.095], [4.674, 8.46, 21.276], [3.564, 1.282, 16.641], [2.203, 10.112, 20.117], [9.747, 9.516, 12.798], [1.668, 8.516, 18.345], [7.261, 9.111, 12.657], [4.511, 7.076, 15.568], [8.393, 7.833, 13.834], [4.215, 6.608, 13.046], [1.017, 4.763, 14.234], [6.826, 1.908, 15.629], [6.253, 5.602, 16.04], [6.677, 7.391, 17.118], [10.276, 6.782, 19.814], [2.397, 5.397, 17.958], [2.351, 7.221, 16.864], [9.3, 6.347, 17.765], [8.99, 1.531, 18.406], [4.478, 10.887, 19.503], [8.587, 10.043, 18.046], [1.471, 1.45, 14.905], [10.194, 5.617, 12.752], [10.333, 2.226, 17.051], [5.646, 8.815, 16.135], [4.068, 2.104, 14.173], [6.109, 3.127, 16.988], [5.434, 6.152, 11.437], [6.796, 10.603, 17.213], [10.105, 10.76, 16.461], [5.242, 5.288, 18.387]]}, "run_times": ["melt and quench of 2 cells with the learned potential PET-MAD, 64 runs (180 atoms): 2,282 to 5,614 s each on 4 vCPUs (AMD EPYC, Intel Xeon).", "r²SCAN relaxation, 125 runs (180 atoms): 620 to 2,383 s each on 16 vCPUs (AMD EPYC, Intel Xeon).", "HSE06 single point, 4 runs (180 atoms): 995 to 1,113 s each on 16 vCPUs (AMD EPYC)."]}